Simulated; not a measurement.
{"formula": "CsLa2CuSe4", "space_group": "Cmcm", "property": "band gap under pressure", "method": {"name": "r²SCAN+rVV10, from cells of slightly less and more volume with the shape and atoms relaxed, at 0 K", "program": "dft", "known_error": "In our tests of r²SCAN on nine mostly stiff crystals without moments, the gap's dE/d ln V was on average 1.0 eV from the measured one and its dE/dP 7 meV per GPa, though a soft crystal's error per GPa can be many times that."}, "notes": ["The remaining notes are on the crystal's structure and ground state.", "r²SCAN+rVV10 puts Cu's and Ag's filled d levels too high, so such a compound's gap is typically 0.6 to 1.1 eV too narrow, and can close."], "caution": "Some of these results are doubtful; see the notes after them.", "structure": {"cell": {"a": 4.308, "b": 15.065, "c": 14.751}, "sites": [["Cs", "4c", 0, 0.104, 0.25], ["La", "8f", 0, 0.3652, 0.0601], ["Cu", "4c", 0, 0.834, 0.25], ["Se", "4a", 0, 0, 0], ["Se", "4c", 0, 0.4201, 0.25], ["Se", "8f", 0, 0.2599, 0.6133]], "relaxed_in": "r²SCAN+rVV10", "starting_structure": "a measured one from the Crystallography Open Database"}, "values": {"gap_slope_with_pressure_meV_per_GPa": -23.6, "gap_slope_with_log_volume_eV": 1.07, "least_direct_gap_slope_with_log_volume_eV": 0.81, "hydrostatic_bulk_modulus_GPa": 45.5}, "ground_state": {"method": "r²SCAN+rVV10", "program": "dft", "energy_above_hull_meV_per_atom": 0, "band_gap_eV": 1.18, "magnetic_order": "none"}, "notes_on_the_results": {"notes": ["With 2% less and more volume (steps of 0.02 in ln V), and the shape and atoms relaxed, the pressure changes by +0.95 and −0.87 GPa, which is a bulk modulus of 45.5 GPa. Each 1% of volume changes a by 0.32%, b by 0.34% and c by 0.34%.", "The r²SCAN+rVV10 gap changes by −22 meV when squeezed and by +21 meV when stretched, so dE/d ln V is 1.07 eV and dE/dP is −23.6 meV per GPa.", "The least direct gap changes by −16 meV when squeezed and by +17 meV when stretched, so its dE/d ln V is 0.81 eV and its dE/dP is −17.8 meV per GPa.", "A slope of under 1 eV in the volume is within the method's error, so even its sign is unsure."]}, "run_times": {"this_property": ["r²SCAN+rVV10 relaxation in a fixed cell, 6 runs (16 atoms, 80 k-points): from 14 s (1 step) to 31 s (5 steps) on 16 vCPUs (AMD EPYC), summing to 2.4 min.", "r²SCAN+rVV10 single point with band energies, 3 runs (16 atoms, 24 k-points, bands at 32 k-points): 12 to 13 s each on 16 vCPUs (AMD EPYC), summing to 38 s.", "Together these used 48 vCPU-minutes."]}}